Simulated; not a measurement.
{"formula": "SmBO3", "space_group": "P-1", "property": "orbital make-up of the electronic states", "method": {"name": "r²SCAN, with Löwdin's projections of the states", "program": "our DFT code", "known_error": "In our tests on 61 crystals, our DFT code and VASP agreed within 0.05 eV on a centre and 1 point on a share nine times in ten, but another choice of orbitals often changes a share by 10 to 60% of itself, and typically moves a centre by 0.1 eV, or by 0.3 for an early metal's d and 0.7 for a metal's p."}, "notes": ["Our DFT code projects the states on free atoms' orbitals, made orthogonal by Löwdin's method, and our own script averages over energy, so counts and shares are approximate.", "A shell's centre is the mean energy of the middle 80% of its filled states, over all its element's atoms, and its marks are the means around their 10% and 90% points. Its count includes its share of the bonds, so a formally empty shell has one too.", "What a shell has below the lowest energy that is counted, as in the 2s bands of N, O and F, is left out, so its count can be short.", "Energies are from the valence-band top, and states are counted down to −12 eV. A shell may have gaps between its marks, so its centre is a mean and needn't be a level. Weight in a distant band can pull a mark far out, and the centre too.", "The shares of the highest filled and the lowest empty state are means over any states that are degenerate with them. Those within 0.3 eV can differ, since a flatter band nearby can outweigh that state.", "The rest of the states lies in shells that aren't named, such as most elements' outer s, or in no orbital, as between the atoms. Most metals' empty p shells aren't projected on, so their neighbours' counts and shares take in part of that weight.", "The d shell of Sm is wide enough to take in part of the neighbours' states, so its weight in the filled states can be too high.", "The remaining notes are on the crystal's structure and ground state.", "A measured crystal that otherwise matches it is reported with a distortion to a lower symmetry, which the calculated one lacks.", "A real form can lie above another if it is made at high pressure or temperature. DFT can also misrank two forms, as r²SCAN puts rutile above anatase, and hcp Co above bcc.", "Sm is calculated as trivalent, with its 4f electrons held in the core, so their moment and levels are left out. Its PAW file is pslibrary's, regenerated with an added f projector that was set by agreement with VASP.", "Sm's empty 4f level may really lie below the conduction band, and narrow the gap.", "The gap in r²SCAN is usually too narrow, unless a real 4f level lies inside it."], "caution": "The crystal's structure or ground state is in some doubt; see the notes after the results.", "structure": {"cell": {"a": 6.234, "b": 6.487, "c": 6.492, "alpha": 93.09, "beta": 107.91, "gamma": 107.44}, "sites": [["Sm", "2i", 0.0589, 0.3455, 0.271], ["Sm", "2i", 0.4377, 0.2178, 0.8133], ["B", "2i", 0.0228, 0.7861, 0.2405], ["B", "2i", 0.4905, 0.2712, 0.2763], ["O", "2i", 0.0304, 0.0261, 0.7706], ["O", "2i", 0.0891, 0.3636, 0.6464], ["O", "2i", 0.1499, 0.717, 0.1281], ["O", "2i", 0.3752, 0.3845, 0.1279], ["O", "2i", 0.3781, 0.8343, 0.7971], ["O", "2i", 0.4541, 0.2661, 0.4708]], "relaxed_in": "r²SCAN", "starting_structure": "a measured one from the Crystallography Open Database"}, "values": {"filled_shells": {"Sm 5d": {"electrons_per_atom": 1.2, "centre_eV": -3.0, "lower_mark_eV": -5.4, "upper_mark_eV": -0.9}, "B 2p": {"electrons_per_atom": 1.0, "centre_eV": -4.17, "lower_mark_eV": -5.0, "upper_mark_eV": -2.9}, "O 2p": {"electrons_per_atom": 4.9, "centre_eV": -2.47, "lower_mark_eV": -5.2, "upper_mark_eV": -0.5}}, "shares_within_0.3_eV_of_the_valence_band_top_percent": {"O 2p": 95, "Sm 5d": 3, "the rest": 2}, "shares_within_0.3_eV_of_the_conduction_band_bottom_percent": {"Sm 5d": 77, "B 2p": 10, "O 2p": 6, "the rest": 7}, "shares_of_the_highest_filled_state_percent": {"O 2p": 96, "Sm 5d": 2, "the rest": 1}, "shares_of_the_lowest_empty_state_percent": {"Sm 5d": 80, "B 2p": 10, "O 2p": 5, "the rest": 5}}, "ground_state": {"method": "r²SCAN", "program": "our DFT code", "energy_above_hull_meV_per_atom": 10, "magnetic_order_without_4f_moments": "none"}, "notes_on_the_results": {"notes": ["The remaining notes are on the crystal's structure and ground state.", "The crystal's relaxation began in space group P1 with 20 atoms in the primitive cell, and ended within 0.03 Å of the higher symmetry of space group P-1.", "The crystal lies 10 meV per atom above another structure of this formula, one built by analogy with a form of GdBO₃, in space group C2/c."]}, "run_times": {"this_property": ["Our DFT code, r²SCAN single point with density of states (20 atoms, 80 k-points, 810-point k-mesh for the density of states): 46 s on 16 vCPUs (AMD EPYC)."]}}